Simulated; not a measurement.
{"formula": "GaAlSe3", "space_group": "Cc", "property": "electric field gradients and quadrupole couplings", "method": {"name": "r²SCAN+rVV10", "program": "dft", "known_error": "In our tests on 74 crystals, 83 quadrupole couplings of various elements lay typically 10% from the measured ones, and within 25% four times in five, though small ones can be far off."}, "notes": ["The gradients are for atoms at rest. Vzz is the tensor's principal value of largest size. A coupling is the size of eQVzz/h, for the isotope's tabulated quadrupole moment Q (Stone, IAEA, INDC(NDS)-0833, 2021). A site's number counts its element's sites in the structure's order.", "The remaining notes are on the crystal's structure and ground state.", "The gap in r²SCAN+rVV10 is typically 20 to 30% too narrow, by our tests."], "values": {"sites": {"Ga": {"Vzz_1e21_V_per_m2": -5.18, "asymmetry": 0.28, "isotope": "69Ga", "quadrupole_coupling_size_MHz": 21.4, "highest_NQR_line_MHz": 10.8}, "Al": {"Vzz_1e21_V_per_m2": -1.86, "asymmetry": 0.25, "Vzz_axis": "towards a neighbouring Se", "isotope": "27Al", "quadrupole_coupling_size_MHz": 6.61, "highest_NQR_line_MHz": 1.96}, "Se1": {"Vzz_1e21_V_per_m2": -16.4, "asymmetry": 0.41}, "Se2": {"Vzz_1e21_V_per_m2": -19.3, "asymmetry": 0.35}, "Se3": {"Vzz_1e21_V_per_m2": -26.8, "asymmetry": 0.76}}}, "structure": {"cell": {"a": 6.671, "b": 11.716, "c": 6.65, "beta": 108.49}, "sites": [["Ga", "4a", 0, 0.2474, 0], ["Al", "4a", 0.0306, 0.4149, 0.5039], ["Se", "4a", 0.3705, 0.0779, 0.6206], ["Se", "4a", 0.3886, 0.2572, 0.1124], ["Se", "4a", 0.3965, 0.4163, 0.6419]], "relaxed_in": "r²SCAN+rVV10", "starting_structure": "a calculated one, made by putting other elements into a structure from the Materials Project or the Crystallography Open Database and relaxing it with the learned potential PET-OMat"}, "ground_state": {"method": "r²SCAN+rVV10", "program": "dft", "energy_above_hull_meV_per_atom": 5, "magnetic_order": "none"}, "notes_on_the_results": {"notes": ["By Löwdin's projections, Al's p orbital along the axis of Vzz holds 0.58 electrons, and the two across it 0.54 each on average. These counts move charge from anions to cations, so they compare only between sites with like neighbours, and to about 0.03 electron. In our tests an imbalance of under 0.2 electron followed the gradient poorly."]}, "run_times": {"this_property": ["r²SCAN+rVV10 single point with electric field gradients (10 atoms, 180 k-points): 12 s on 16 vCPUs (AMD EPYC).", "r²SCAN+rVV10 single point (10 atoms, 180 k-points): 28 s on 16 vCPUs (AMD EPYC).", "Together these used 11 vCPU-minutes."]}}